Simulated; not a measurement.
{"material": "amorphous SiO₂/largely crystalline HfO₂ with an oxide layer of 50% Be and 50% Mg", "family": "dipole layers between amorphous silica and largely crystalline hafnia", "design": {"dopant": "Mg", "codopant": "Be", "share": 50}, "added_cations_1e14_per_cm2": {"Be": 3.63, "Mg": 3.63}, "method": "Learned potentials made this structure. NEP89 quenched the two films, and PET-MAD relaxed them, and then, with every mass set to 25 u, melted the middle of the stack at 5000 K, held it at 3200 K for 4.5 ps, cooled it to 1400 K in 9 ps and then to 100 K, and relaxed it. r²SCAN at 500 eV (PAW, Γ point, dipole correction) then relaxed it for up to 12 steps, towards 0.12 eV/Å. Atoms tagged 0 stayed where the potentials put them, and those tagged 2 moved as one body. The undoped stacks' and crystalline oxides' values were calculated beforehand in the DFT code, with the same PAW files. A threshold shift is the vacuum step of a blank, which is the same stack with a layer of HfO₂, less this stack's.", "check_against_measurements": "This method missed its check: for six elements, differences between mean shifts were 0.32 V off, where 0.25 was allowed and predicting no change gives 0.44. That supports a large change's direction, and not its size. The other quantities are unchecked. No measured shift was compared for Be.", "limits": "There is no silicon channel, gate metal or fixed charge, and the layer was put at the interface by hand. The potentials have no explicit long-range electrostatics. PET-MAD's energies favour large dipoles more than r²SCAN's do, so it probably exaggerates differences between layers. The slab's free faces can set its gap. The melt's height is fixed by an assumed volume for each oxide, which the added thickness mostly repeats.", "note": "This is one small glass. Its step scatters from glass to glass by 0.6 to 1.2 V, depending on the layer, so only the mean of many is a prediction. A state's shares are as the DFT code divides it among the atoms, and another division would give other shares.", "zero_of_the_shifts": "The blank only adds HfO₂ to HfO₂, which should shift nothing, yet its vacuum step lies 0.26 ± 0.05 V from that of the stack with no layer, for an unknown cause. So the zero of these shifts is unsure by about that much, and those from the blank were mostly more negative than the measured ones. This layer's mean shift is negative from the blank and positive from the stack with no layer, so the calculation doesn't show which way it moves a threshold.", "threshold_shift_of_all_cells_V": {"mean": -0.134, "standard_error": 0.073, "cells": 125, "mean_from_the_stack_with_no_layer": 0.137}, "r2SCAN": {"vacuum_step_hafnia_less_silica_eV": -1.524, "slab_gap_eV": 3.507, "highest_filled_state_shares": {"O": 0.94, "Si": 0.04, "Hf": 0.0, "Be": 0.01, "Mg": 0.01}, "lowest_empty_state_shares": {"O": 0.4, "Si": 0.0, "Hf": 0.6, "Be": 0.0, "Mg": 0.0}, "threshold_shift_V": 0.136, "largest_force_left_eV_per_angstrom": 0.071, "dopants": {"Be": {"effective_coordination_number": 3.15, "oxygen_bond_angstrom": 1.571, "share_of_its_oxygens_on_Si": 0.58, "share_of_its_oxygens_on_Hf": 0.58}, "Mg": {"effective_coordination_number": 4.43, "oxygen_bond_angstrom": 2.034, "share_of_its_oxygens_on_Si": 0.47, "share_of_its_oxygens_on_Hf": 0.63}}, "Si_O_Si_bridges": 42, "oxygens_on_one_Si": 12, "O_O_bonds": 0}, "structure_from_the_learned_potentials": {"cell_angstrom": [10.5, 10.5, 27.0], "elements": "O O O Si O O Si Si O O O O O O Si O O Si Si O O O Si O O Si Si Si Si O O O Si Si O O O O O O O O O Si O Si O O O O O O Si Si Si O Si O Si O Si O O Si O Si Si O O O O O O O Hf O O O Hf O O O Hf O O O O Hf Hf Hf O Hf Hf Hf O Hf Hf O Hf O Hf Hf O O O Hf Hf O O O O O Hf O O O Hf O O O Hf Hf O Hf O Hf Hf O O O O O O O O O Hf O O O O O O O O Be Be Mg Mg O Mg Be O O O Be O Mg O O", "tags": "0010101110110011100001100000111101010111100011001100110001111111000011002121222112111212221121211121112122122111121222122221211111122211222212121111111111111111", "positions_angstrom": [[1.993, 1.491, 8.596], [4.124, 2.274, 7.199], [1.064, 10.26, 11.459], [9.264, 4.665, 5.675], [8.512, 8.879, 9.867], [5.684, 2.677, 5.168], [4.574, 9.799, 9.257], [3.722, 0.953, 13.286], [8.192, 0.787, 9.865], [8.797, 4.752, 7.229], [4.88, 6.77, 13.008], [1.188, 5.633, 9.278], [2.145, 7.383, 7.659], [10.11, 0.345, 8.351], [7.018, 5.482, 10.646], [7.672, 6.91, 13.402], [3.242, 3.72, 9.424], [0.971, 0.713, 7.588], [4.201, 2.12, 5.593], [4.209, 0.537, 5.231], [8.827, 8.846, 5.684], [5.043, 1.316, 12.462], [8.752, 10.192, 8.884], [0.707, 1.694, 6.306], [6.186, 9.282, 5.664], [2.077, 8.446, 6.426], [9.853, 7.606, 5.994], [4.667, 9.713, 6.052], [5.93, 0.902, 11.221], [3.661, 4.453, 13.108], [7.009, 7.095, 10.836], [6.985, 4.912, 9.113], [0.854, 7.152, 8.624], [8.795, 5.757, 12.953], [7.365, 2.613, 7.298], [2.55, 1.975, 12.769], [4.688, 10.034, 7.64], [5.727, 4.897, 11.422], [7.245, 1.348, 17.464], [0.614, 8.145, 9.805], [3.304, 9.957, 12.843], [10.065, 7.369, 7.62], [2.804, 2.816, 5.02], [7.881, 3.848, 8.216], [5.077, 0.737, 9.859], [8.38, 2.165, 10.637], [1.689, 9.894, 7.031], [1.978, 3.761, 7.297], [1.592, 3.933, 11.399], [9.021, 9.486, 12.996], [3.549, 8.567, 5.751], [7.71, 10.076, 7.688], [2.386, 9.318, 11.632], [2.243, 4.82, 10.195], [2.926, 2.761, 8.166], [8.186, 3.61, 5.002], [1.425, 3.113, 5.912], [5.759, 8.696, 9.408], [6.969, 8.661, 10.453], [9.307, 1.918, 11.947], [4.387, 5.529, 12.063], [3.325, 9.322, 10.218], [6.63, 9.897, 11.512], [6.152, 6.778, 14.034], [9.304, 6.249, 5.258], [7.235, 2.443, 5.676], [7.643, 9.903, 6.077], [7.726, 0.898, 5.385], [8.769, 3.213, 9.464], [3.329, 5.85, 10.902], [0.268, 4.088, 5.341], [0.856, 7.983, 5.443], [8.412, 4.976, 21.946], [9.617, 8.522, 18.354], [1.868, 3.223, 21.57], [8.347, 5.073, 11.545], [8.41, 1.477, 21.942], [0.396, 10.225, 20.185], [9.782, 8.474, 20.471], [2.034, 4.97, 17.135], [6.592, 6.482, 17.411], [0.394, 3.226, 20.183], [5.57, 8.198, 16.83], [8.946, 9.986, 15.687], [9.243, 6.726, 16.009], [3.119, 10.231, 19.987], [4.825, 10.146, 16.631], [1.868, 10.224, 21.572], [1.868, 6.723, 21.566], [7.119, 6.724, 21.574], [9.679, 1.395, 18.33], [3.196, 3.254, 17.885], [4.534, 8.476, 20.468], [3.108, 10.346, 17.727], [3.162, 8.476, 21.938], [8.544, 10.267, 17.765], [8.465, 6.87, 17.875], [7.27, 3.806, 16.42], [7.115, 3.224, 21.571], [1.798, 7.94, 12.285], [3.05, 4.909, 15.099], [8.683, 0.786, 13.759], [0.72, 1.475, 21.998], [4.087, 6.47, 16.215], [3.163, 4.974, 21.936], [9.782, 1.474, 20.471], [8.579, 3.082, 17.771], [5.971, 8.478, 21.998], [5.644, 3.223, 20.18], [0.676, 8.342, 14.721], [7.167, 8.835, 17.737], [1.912, 1.72, 17.749], [0.905, 1.805, 15.919], [3.121, 6.726, 19.982], [4.205, 8.376, 18.362], [5.647, 6.726, 20.184], [4.53, 1.474, 20.471], [0.721, 4.977, 21.996], [9.27, 5.008, 18.316], [8.37, 10.225, 19.987], [7.118, 10.224, 21.57], [9.78, 4.975, 20.471], [8.413, 8.474, 21.944], [5.628, 1.557, 16.083], [0.722, 8.472, 21.997], [2.905, 6.659, 17.883], [9.226, 8.259, 14.624], [4.095, 1.225, 14.807], [6.165, 8.107, 14.925], [4.362, 1.536, 18.272], [4.502, 3.415, 16.3], [8.369, 6.724, 19.988], [0.397, 6.724, 20.176], [5.97, 4.974, 21.995], [7.029, 1.393, 14.659], [6.194, 5.324, 14.762], [4.533, 4.974, 20.466], [5.968, 1.474, 21.997], [3.116, 3.22, 19.983], [3.161, 1.476, 21.946], [4.319, 4.985, 18.427], [8.366, 3.228, 19.986], [8.827, 4.68, 14.181], [5.649, 10.226, 20.178], [0.017, 1.327, 14.168], [2.605, 3.449, 12.428], [1.15, 7.216, 13.549], [10.336, 8.617, 11.464], [10.432, 5.056, 15.619], [1.94, 8.256, 17.234], [0.747, 1.509, 12.197], [7.507, 4.503, 15.061], [6.866, 2.249, 11.21], [10.005, 3.199, 16.373], [2.023, 3.226, 15.245], [1.407, 8.931, 15.943], [1.79, 10.41, 16.116], [5.644, 4.955, 16.815], [1.515, 5.894, 14.472], [10.036, 6.815, 12.956]]}, "structure_after_r2SCAN": {"cell_angstrom": [10.5, 10.5, 27.0], "elements": "O O O Si O O Si Si O O O O O O Si O O Si Si O O O Si O O Si Si Si Si O O O Si Si O O O O O O O O O Si O Si O O O O O O Si Si Si O Si O Si O Si O O Si O Si Si O O O O O O O Hf O O O Hf O O O Hf O O O O Hf Hf Hf O Hf Hf Hf O Hf Hf O Hf O Hf Hf O O O Hf Hf O O O O O Hf O O O Hf O O O Hf Hf O Hf O Hf Hf O O O O O O O O O Hf O O O O O O O O Be Be Mg Mg O Mg Be O O O Be O Mg O O", "tags": "0010101110110011100001100000111101010111100011001100110001111111000011002121222112111212221121211121112122122111121222122221211111122211222212121111111111111111", "positions_angstrom": [[1.993, 1.491, 8.596], [4.124, 2.274, 7.199], [1.156, 10.37, 11.429], [9.264, 4.665, 5.675], [8.542, 8.935, 9.882], [5.684, 2.677, 5.168], [4.635, 9.886, 9.251], [3.79, 1.092, 13.272], [8.174, 0.844, 9.826], [8.797, 4.752, 7.229], [4.954, 6.92, 12.85], [1.181, 5.638, 9.262], [2.145, 7.383, 7.659], [10.11, 0.345, 8.351], [7.062, 5.536, 10.578], [7.769, 7.095, 13.213], [3.24, 3.721, 9.423], [0.971, 0.713, 7.588], [4.201, 2.12, 5.593], [4.209, 0.537, 5.231], [8.827, 8.846, 5.684], [5.088, 1.399, 12.402], [8.746, 10.224, 8.876], [0.707, 1.694, 6.306], [6.186, 9.282, 5.664], [2.077, 8.446, 6.426], [9.853, 7.606, 5.994], [4.667, 9.713, 6.052], [6.0, 0.966, 11.193], [3.736, 4.594, 13.024], [6.99, 7.138, 10.746], [6.972, 4.912, 9.075], [0.854, 7.152, 8.624], [8.896, 5.935, 12.799], [7.365, 2.613, 7.298], [2.624, 2.1, 12.739], [4.688, 10.034, 7.64], [5.798, 4.945, 11.392], [7.404, 1.588, 17.332], [0.64, 8.179, 9.774], [3.348, 10.084, 12.896], [10.065, 7.369, 7.62], [2.804, 2.816, 5.02], [7.881, 3.848, 8.216], [5.178, 0.829, 9.806], [8.437, 2.212, 10.595], [1.689, 9.894, 7.031], [1.978, 3.761, 7.297], [1.626, 4.029, 11.41], [9.104, 9.674, 12.855], [3.549, 8.567, 5.751], [7.71, 10.076, 7.688], [2.483, 9.449, 11.639], [2.269, 4.861, 10.166], [2.926, 2.761, 8.166], [8.186, 3.61, 5.002], [1.425, 3.113, 5.912], [5.804, 8.773, 9.383], [6.993, 8.715, 10.441], [9.42, 2.008, 11.85], [4.457, 5.636, 11.956], [3.409, 9.451, 10.239], [6.643, 9.941, 11.505], [6.25, 6.975, 13.85], [9.304, 6.249, 5.258], [7.235, 2.443, 5.676], [7.643, 9.903, 6.077], [7.726, 0.898, 5.385], [8.82, 3.254, 9.427], [3.395, 5.908, 10.787], [0.268, 4.088, 5.341], [0.856, 7.983, 5.443], [8.59, 5.242, 21.75], [9.79, 8.778, 18.159], [2.046, 3.489, 21.374], [8.441, 5.202, 11.421], [8.588, 1.742, 21.746], [0.574, 10.49, 19.989], [9.961, 8.739, 20.275], [2.19, 5.22, 17.02], [6.737, 6.726, 17.239], [0.572, 3.491, 19.987], [5.729, 8.439, 16.642], [9.029, 10.187, 15.514], [9.335, 6.93, 15.827], [3.297, 10.497, 19.791], [5.017, 10.386, 16.482], [2.047, 10.49, 21.376], [2.047, 6.988, 21.37], [7.297, 6.99, 21.378], [9.863, 1.647, 18.109], [3.338, 3.52, 17.706], [4.713, 8.742, 20.272], [3.272, 10.595, 17.514], [3.341, 8.742, 21.742], [8.695, 10.511, 17.588], [8.606, 7.13, 17.695], [7.366, 4.012, 16.265], [7.293, 3.489, 21.375], [1.943, 8.04, 12.219], [3.177, 5.152, 14.973], [8.788, 0.963, 13.672], [0.898, 1.741, 21.802], [4.228, 6.726, 16.036], [3.341, 5.239, 21.741], [9.96, 1.74, 20.275], [8.718, 3.333, 17.597], [6.15, 8.744, 21.803], [5.823, 3.489, 19.984], [0.765, 8.56, 14.578], [7.337, 9.062, 17.55], [2.096, 1.952, 17.591], [1.02, 2.053, 15.805], [3.299, 6.992, 19.786], [4.373, 8.622, 18.174], [5.825, 6.992, 19.988], [4.708, 1.739, 20.275], [0.9, 5.243, 21.8], [9.427, 5.266, 18.133], [8.548, 10.49, 19.791], [7.296, 10.49, 21.375], [9.959, 5.24, 20.275], [8.591, 8.74, 21.748], [5.763, 1.846, 15.971], [0.9, 8.737, 21.801], [3.061, 6.925, 17.711], [9.317, 8.455, 14.46], [4.186, 1.459, 14.768], [6.28, 8.316, 14.722], [4.552, 1.816, 18.062], [4.616, 3.709, 16.11], [8.547, 6.99, 19.792], [0.575, 6.989, 19.981], [6.148, 5.24, 21.799], [7.145, 1.644, 14.542], [6.309, 5.537, 14.6], [4.712, 5.24, 20.27], [6.147, 1.739, 21.801], [3.294, 3.486, 19.788], [3.339, 1.742, 21.75], [4.492, 5.242, 18.243], [8.545, 3.494, 19.791], [8.92, 4.875, 14.036], [5.827, 10.491, 19.982], [0.108, 1.543, 14.082], [2.659, 3.578, 12.434], [1.25, 7.39, 13.456], [10.408, 8.762, 11.397], [10.525, 5.285, 15.436], [2.102, 8.51, 17.05], [0.849, 1.652, 12.099], [7.603, 4.694, 14.895], [6.955, 2.306, 11.236], [10.123, 3.466, 16.204], [2.135, 3.47, 15.124], [1.526, 9.171, 15.772], [1.902, 10.649, 15.946], [5.776, 5.222, 16.633], [1.605, 6.1, 14.367], [10.131, 7.0, 12.817]]}, "run_times": ["melt and quench of 2 cells with the learned potential PET-MAD, 64 runs (160 atoms): 2,148 to 7,943 s each on 4 vCPUs (AMD EPYC, Intel Xeon).", "r²SCAN relaxation, 126 runs (160 atoms): 101 to 791 s each on 16 vCPUs (AMD EPYC, Intel Xeon).", "HSE06 single point, 4 runs (160 atoms): 426 to 880 s each on 16 vCPUs (AMD EPYC, Intel Xeon)."]}